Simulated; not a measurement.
{"material": "AlN with Ca on 16.7% of the cation sites and Zr on 16.7% of the cation sites, as a (0001) film at -3% biaxial strain", "wanted": "its permittivity, stiffness and piezoelectric constants", "series": ["AlN with 8 X on cation sites and 8 Zr on cation sites, in a cell of 48 formula units, as a film at -3% strain: the element X changes", "AlN with 8 Ca on cation sites and 8 X on cation sites, in a cell of 48 formula units, as a film at -3% strain: the element X changes", "AlN with n Ca on cation sites and n Zr on cation sites, in a cell of 48 formula units, as a film at -3% strain: the number n changes", "AlN with 8 Ca on cation sites and 8 Zr on cation sites, in a cell of 48 formula units, as a film: the strain changes"], "method": "Plane-wave PAW DFT in our DFT code, at 0 K, in a neutral periodic cell of 48 formula units, Al32Ca8Zr8N48, with a smooth cutoff centred at 570 eV (510 in HSE06). Structures were searched with the learned potential PET-MAD, and relaxed on the forces of r²SCAN+rVV10. The cations are in one fixed quasi-random arrangement. The film is a bulk cell with no surfaces, whose plane is held at this strain from the same composition's stress-free wurtzite phase (positive is tensile). Its height is free. Values in r²SCAN, PBEsol and LDA are each relaxed again in that functional, on its own lattice. Gaps are between the last filled and the first empty level on four k-points that include Γ, after a search for lower electronic states, and HSE06's are on the r²SCAN+rVV10 structures. Optical permittivities and Born charges are by perturbation theory, on k-points that our DFT code refines. The ions' harmonic response, the stiffness and the Berry phases are by finite differences on the k-point (¼, ¼, ¼).", "definitions": "Permittivities are relative and at fixed strain, stiffnesses are at fixed field, and piezoelectric constants are the proper ones. All are those of one domain, with no part from moving walls, hopping defects or a change of phase. Axis 3 is c, from a cation to the anion that it bonds along c, and the tensors are averaged about it. d33f = e33/C33 and e31f = e31 − e33·C13/C33 are a clamped film's, kt² = e33²/(e33² + ε₀·ε33·C33), and the sound speed is the longitudinal one at open circuit. Stiffnesses are the slopes of the stress in the strained state, and C13 is that of σ3. The effective polar frequency is that at which one vibration with all the Born charges' strength would give the ions' part of the permittivity. The shifts are means along axis 3, for a field or a strain along it, and linearity is tested only there. Coordinations are Hoppe's effective ones.", "known_errors": ["Mean errors of r²SCAN+rVV10 against measurements at room temperature, with marks that were set beforehand: undoped wurtzites' stiffness, 5% on 15 values (mark 10%); undoped wurtzites' piezoelectric constants, 17% on 6 values (mark 20%); undoped wurtzites' static permittivity, 8% on 5 values (mark 15%); AlScN's stiffness, 5% on 14 values (mark 10%) and 8% on 6 changes with doping (mark 50%); AlScN's piezoelectric constants e, 10% on 11 values (mark 20%) and 22% on 2 changes with doping (mark 50%); AlScN's piezoelectric constants d, 13% on 7 values (mark 30%); d33 in wurtzite alloys other than AlScN, 57% on 4 values (mark 30%), which misses; their gain in d33, 37% on 6 changes with doping (mark 50%); AlN alloys' coupling, 36% on 7 values (mark 30%) and 65% on 2 changes with doping (mark 50%), which misses; AlN alloys' sound speed, 6% on 5 values (mark 7%) and 20% on 3 changes with doping (mark 50%); AlN alloys' static permittivity, 19% on 8 values (mark 20%); wurtzites' optical permittivity, 12% on 11 values (mark 10%) and 37% on 5 changes with doping (mark 50%), which misses.", "For AlN and its alloys alone, the sizes were off by these amounts: static permittivity −35 to +15% (9 values); constants e −13 to +24% (14 values); constants d −22 to +28% (9 values); coupling −4 to +94% (7 values); stiffness −16 to +14% (19 values); optical permittivity −6 to −3% (3 values).", "Most alloys' measured values are films' or resonators', and laboratories differ by up to about half, so that error may not all be the method's. Strained films, GaN's piezoelectric constants and hosts other than AlN, GaN and ZnO weren't checked against measurements.", "Against denser k-meshes, in three alloys, the semilocal permittivities, stiffnesses and e33 moved by 0.2% at most, and the shears' e by under 2%.", "In 8 polar cells VASP, along our DFT code's patterns of shifts, differed on average by 12.6% in the ions' part of ε33, 1.2% in e33 and 0.3% in C33.", "In 12 nitride alloys, the standard deviation between two or three quasi-random arrangements was 0 to 8% in e33, 1 to 12% in d33f and 0 to 5% in ε33."], "phases": {"wurtzite": {"static_permittivity_33": {"r²SCAN+rVV10": 11.97, "r²SCAN": 12.05, "PBEsol": 12.69, "LDA": 12.42}, "static_permittivity_11": {"r²SCAN+rVV10": 10.26, "r²SCAN": 10.22, "PBEsol": 10.91, "LDA": 10.82}, "optical_permittivity_33": {"r²SCAN+rVV10": 5.28, "r²SCAN": 5.25, "PBEsol": 5.8, "LDA": 5.76}, "optical_permittivity_11": {"r²SCAN+rVV10": 5.13, "r²SCAN": 5.1, "PBEsol": 5.63, "LDA": 5.59}, "e33_C_per_m2": {"r²SCAN+rVV10": 1.1, "r²SCAN": 1.01, "PBEsol": 1.15, "LDA": 1.26}, "e31_C_per_m2": {"r²SCAN+rVV10": -0.91, "r²SCAN": -0.89, "PBEsol": -0.9, "LDA": -0.94}, "e15_C_per_m2": {"r²SCAN+rVV10": -0.62, "r²SCAN": -0.6, "PBEsol": -0.62, "LDA": -0.66}, "d33f_pm_per_V": {"r²SCAN+rVV10": 3.86, "r²SCAN": 3.58, "PBEsol": 4.32, "LDA": 4.54}, "e31f_C_per_m2": {"r²SCAN+rVV10": -1.4, "r²SCAN": -1.33, "PBEsol": -1.42, "LDA": -1.53}, "thickness_coupling_kt2_percent": {"r²SCAN+rVV10": 3.8, "r²SCAN": 3.3, "PBEsol": 4.2, "LDA": 4.9}, "C33_GPa": {"r²SCAN+rVV10": 284, "r²SCAN": 283, "PBEsol": 266, "LDA": 277}, "C11_GPa": {"r²SCAN+rVV10": 279, "r²SCAN": 281, "PBEsol": 264, "LDA": 272}, "C12_GPa": {"r²SCAN+rVV10": 141, "r²SCAN": 140, "PBEsol": 137, "LDA": 143}, "C13_GPa": {"r²SCAN+rVV10": 125, "r²SCAN": 122, "PBEsol": 122, "LDA": 131}, "C44_GPa": {"r²SCAN+rVV10": 58, "r²SCAN": 60, "PBEsol": 54, "LDA": 55}, "sound_speed_along_c_km_per_s": {"r²SCAN+rVV10": 8.83, "r²SCAN": 8.8, "PBEsol": 8.57, "LDA": 8.68}, "gap_eV": {"r²SCAN+rVV10": 1.96, "r²SCAN": 1.97, "PBEsol": 1.63, "LDA": 1.59, "HSE06": 2.71}, "lattice_constants_A": {"r²SCAN+rVV10": [3.206, 5.302], "r²SCAN": [3.21, 5.312], "PBEsol": [3.211, 5.3], "LDA": [3.187, 5.254]}, "what_explains_them_in_r²SCAN+rVV10": {"c_over_a": 1.654, "mean_u": 0.3768, "least_and_most_buckling_of_a_column_A": [0.35, 0.83], "volume_per_cation_site_A3": 23.6, "density_g_per_cm3": 3.79, "by_element": {"Al": {"coordination": 3.9, "bond_A": 1.891, "bader_charge_e": 2.49, "born_charge_11_33_e": [2.62, 2.73], "shift_against_N_pm_per_MV_per_cm": 0.25, "shift_against_N_pm_per_percent_of_strain": 0.44}, "Ca": {"coordination": 4.0, "bond_A": 2.257, "bader_charge_e": 1.42, "born_charge_11_33_e": [2.23, 2.23], "shift_against_N_pm_per_MV_per_cm": 0.36, "shift_against_N_pm_per_percent_of_strain": 2.14}, "Zr": {"coordination": 3.9, "bond_A": 2.051, "bader_charge_e": 2.25, "born_charge_11_33_e": [3.85, 3.96], "shift_against_N_pm_per_MV_per_cm": 0.39, "shift_against_N_pm_per_percent_of_strain": 1.62}, "N": {"coordination": 3.5, "bond_A": 1.928, "bader_charge_e": -2.27, "born_charge_11_33_e": [-2.76, -2.85]}}, "mean_stress_in_the_plane_GPa": -8.8, "effective_polar_frequency_11_33_per_cm": [563, 509], "ions'_part_of_the_permittivity_33": {"linear": 6.7, "between fields of ±1 MV/cm": 6.7}, "with_the_ions_clamped": {"e33_C_per_m2": -0.69, "C33_GPa": 407}, "ions'_part_of_e33_C_per_m2": {"linear": 1.78, "between strains of ±0.5%": 1.78}}}}, "changes": {"from": "AlN with Ca on 16.7% of the cation sites and Zr on 16.7% of the cation sites, as a (0001) film at 0% biaxial strain", "the wurtzite phase's static permittivity along c": {"r²SCAN+rVV10": -1.4, "r²SCAN": -1.67, "PBEsol": -1.46, "LDA": -1.34, "methods_agree_on_the_sign": "yes"}, "the wurtzite phase's e33, in C/m²": {"r²SCAN+rVV10": -0.7, "r²SCAN": -0.66, "PBEsol": -0.78, "LDA": -0.82, "methods_agree_on_the_sign": "yes"}, "the wurtzite phase's d33 with its plane clamped, in pm/V": {"r²SCAN+rVV10": -4.31, "r²SCAN": -4.0, "PBEsol": -5.28, "LDA": -5.53, "methods_agree_on_the_sign": "yes"}, "the wurtzite phase's thickness coupling kt², in %": {"r²SCAN+rVV10": -7.2, "r²SCAN": -6.1, "PBEsol": -8.7, "LDA": -9.8, "methods_agree_on_the_sign": "yes"}, "the wurtzite phase's C33, in GPa": {"r²SCAN+rVV10": 64, "r²SCAN": 63, "PBEsol": 65, "LDA": 70, "methods_agree_on_the_sign": "yes"}}, "r²SCAN+rVV10_structure_of_the_wurtzite_phase": {"cell_A": [[9.619, 0.0, 0.0], [0.0, 11.107, 0.0], [0.0, 0.0, 10.604]], "fractional_positions": {"Al": "0.9982 0.0122 0.9908; 0.1674 0.2430 0.9987; 0.0016 0.1557 0.2421; 0.9948 0.0100 0.5013; 0.1542 0.2589 0.5041; 0.9961 0.1705 0.7449; 0.1613 0.4145 0.7429; 0.9902 0.6723 0.2684; 0.1595 0.9296 0.2607; 0.9901 0.5009 0.5196; 0.9864 0.6682 0.7435; 0.1570 0.9187 0.7458; 0.3296 0.1670 0.2575; 0.5072 0.4074 0.2550; 0.5128 0.2525 0.4887; 0.3302 0.4948 0.0174; 0.4997 0.7390 0.9937; 0.5134 0.9243 0.2628; 0.5183 0.7521 0.5024; 0.5109 0.9028 0.7377; 0.8329 0.2448 0.9833; 0.6728 0.1568 0.2585; 0.6769 0.9977 0.5000; 0.8355 0.2460 0.5032; 0.6709 0.1642 0.7305; 0.8315 0.4120 0.7416; 0.6569 0.4959 0.9953; 0.8376 0.9233 0.2614; 0.6799 0.4994 0.5069; 0.8310 0.7569 0.5108; 0.6709 0.6639 0.7406; 0.8403 0.9249 0.7419", "Ca": "0.1630 0.4003 0.2558; 0.3442 0.9885 0.0072; 0.3458 0.0114 0.4886; 0.3318 0.1551 0.7383; 0.5097 0.4107 0.7558; 0.3394 0.6862 0.7697; 0.6669 0.0017 0.9895; 0.8042 0.7626 0.9873", "Zr": "0.9934 0.4948 0.9872; 0.1375 0.7615 0.0113; 0.1638 0.7570 0.5025; 0.5058 0.2492 0.0107; 0.3377 0.6738 0.2338; 0.3377 0.4905 0.5006; 0.8319 0.4067 0.2536; 0.6713 0.6696 0.2562", "N": "0.9976 0.9965 0.1827; 0.1645 0.2178 0.1739; 0.9972 0.1713 0.4287; 0.1454 0.4251 0.4627; 0.0026 0.0107 0.6799; 0.1402 0.2606 0.6799; 0.0019 0.1759 0.9309; 0.1770 0.4108 0.9422; 0.9824 0.5202 0.1845; 0.1473 0.7605 0.2146; 0.9843 0.6600 0.4477; 0.1398 0.9229 0.4334; 0.9950 0.5011 0.7028; 0.1344 0.7582 0.6897; 0.9945 0.6613 0.9204; 0.1477 0.9203 0.9275; 0.3384 0.9971 0.2340; 0.5079 0.2421 0.2113; 0.3265 0.2162 0.4294; 0.5309 0.4170 0.4318; 0.3329 0.9551 0.6950; 0.5214 0.2356 0.6571; 0.3331 0.1800 0.9486; 0.4899 0.4229 0.9706; 0.3541 0.4950 0.1998; 0.5131 0.7688 0.1756; 0.3519 0.6738 0.4350; 0.5360 0.9016 0.4329; 0.3141 0.4979 0.6850; 0.5289 0.7480 0.6701; 0.3201 0.6642 0.0009; 0.5094 0.8778 0.9111; 0.6743 0.9998 0.2080; 0.8343 0.2359 0.1734; 0.6779 0.1640 0.4354; 0.8387 0.4128 0.4495; 0.6730 0.9988 0.6817; 0.8355 0.2498 0.6824; 0.6719 0.1880 0.9090; 0.8145 0.4095 0.9306; 0.6627 0.4933 0.1805; 0.8414 0.7605 0.2092; 0.6785 0.6620 0.4477; 0.8408 0.9184 0.4451; 0.6949 0.5090 0.6773; 0.8317 0.7560 0.6917; 0.6333 0.6407 0.9192; 0.8586 0.9368 0.9127"}}, "run_times": ["one phase's search with PET-MAD, and its r²SCAN+rVV10 relaxations in our DFT code, 2 runs (96 atoms): 194 to 240 s each on 8 vCPUs (AMD EPYC).", "one phase's r²SCAN+rVV10 relaxations in our DFT code as a clamped film, with starts and steps from PET-MAD (96 atoms): 154 s on 8 vCPUs (Intel Xeon).", "r²SCAN+rVV10 relaxations and responses to fields and strains, for 1 phase, in our DFT code (96 atoms): 2,969 s on 16 vCPUs (Intel Xeon).", "the phases relaxed again in r²SCAN, in our DFT code, with steps from PET-MAD (96 atoms): 299 s on 8 vCPUs (Intel Xeon).", "r²SCAN relaxations and responses to fields and strains, for 1 phase, in our DFT code (96 atoms): 1,290 s on 16 vCPUs (Intel Xeon).", "the phases relaxed again in PBEsol, in our DFT code, with steps from PET-MAD (96 atoms): 72 s on 8 vCPUs (AMD EPYC).", "PBEsol relaxations and responses to fields and strains, for 1 phase, in our DFT code (96 atoms): 482 s on 16 vCPUs (AMD EPYC).", "the phases relaxed again in LDA, in our DFT code, with steps from PET-MAD (96 atoms): 58 s on 8 vCPUs (AMD EPYC).", "LDA relaxations and responses to fields and strains, for 1 phase, in our DFT code (96 atoms): 1,531 s on 16 vCPUs (Intel Xeon).", "HSE06 single points in our DFT code, with a search for lower electronic states (96 atoms): 12 s on one H100."]}